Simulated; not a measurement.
{"conductor": "Cu (fcc)", "boundary": "Σ41 (540)[001] symmetric tilt boundary", "disorientation_deg": 12.7, "series": ["The resistance of grain boundaries in Cu (fcc): symmetric tilt about [001]", "The resistance of the Σ41 (540)[001] symmetric tilt boundary in cubic conductors"], "method": "Landauer transmission at zero bias between two semi-infinite perfect crystals, from plane-wave PAW DFT in our DFT code, in r²SCAN, PBEsol and LAK (the meta-GGA of Lebeda, Aschebrock and Kümmel), all on one structure. The junction's potential comes from a slab of 389 atoms, with about 15 Å or more of each crystal, k-points that span 38 Å or more, a Gaussian smearing of 0.1 eV and no search for lower electronic states. In PBEsol the program then solved that slab again with Fermi–Dirac occupations at 300 K, on k-points that it chose for an error of 1% in the resistance. Each crystal's potential comes from a bulk run of its own. The plane waves fade out smoothly around 450 eV in r²SCAN, 360 eV in PBEsol and 570 eV in LAK. The conductance per area, G, is averaged over the electrons' energies at 300 K, with the atoms at rest, and is summed over 1,215 inequivalent k-points in r²SCAN, which the program refined. With G₁ and G₂ the perfect crystals' ballistic conductances, the specific resistance is 1/G − (1/G₁ + 1/G₂)/2, a formula that takes the arriving electrons' directions to be randomised. 1 fΩ m² is 10⁻¹⁵ Ω m². In r²SCAN and LAK we left out the program's second self-consistent run, at 300 K and on refined k-points.", "structure_found_by": "The clean boundary is flat, ordered and at 0 K. 5,031 trials on interatomic potentials, ranked by the learned potential PET-MAD, proposed its forms. r²SCAN relaxed the best in a periodic bicrystal, whose boundaries are about 13 Å apart, and this is the lowest that ended soundly, or the simplest that ties with it. It was then set between two perfect crystals at r²SCAN's lattice, which were held at the offset of that bicrystal's grains, and r²SCAN relaxed the 24 Å between them again, in a slab with about 7 Å or more of each.", "tests": "On 15 ordered grain boundaries in 11 conductors, 25 Å of each crystal in the slab changed the resistance by at most 0.5%. Relaxing a region about 10 Å thicker around each of those boundaries changed its resistance by at most 2%. As a second code, SIESTA with TBtrans repeated 200 of our smaller ordered boundaries in PBEsol, on the same structures and by the same formula. Of those, 95 had a guest, and 183 were drawn at random. It gave no result on 2 more. Our DFT code's whole resistance differed from SIESTA's by a median 1.3%, and by at most 20%.", "lab_check": "This method missed its lab check. As a share of what measured polycrystals show for each boundary crossed, which is itself uncertain by up to twofold, the median resistance of clean coincidence boundaries was about 90% in Al, 20% in Cu and 20% in Ni. Against less certain measurements it was about 50% in Au and 80% in Mo. Aluminium's coherent twin resisted 9 times as much as in its one measurement, in each of two programs. Earlier studies by this method missed too, as real boundaries in bulk metals resisted more than the calculated ones.", "doubts": ["Some of these results are doubtful; see the notes after them."], "results": {"r²SCAN": {"specific_resistance_fOhm_m2": 0.0577, "conductance_per_fOhm_m2": 1.096, "perfect_crystal's_ballistic_conductance_per_fOhm_m2": 1.17, "percent_of_channels_reflected": 6.32, "program's_estimate_of_the_k_sum's_error_in_the_conductance_percent": 0.2}, "PBEsol": {"specific_resistance_fOhm_m2": 0.0576, "conductance_per_fOhm_m2": 1.097, "perfect_crystal's_ballistic_conductance_per_fOhm_m2": 1.17, "percent_of_channels_reflected": 6.31, "program's_estimate_of_the_k_sum's_error_in_the_conductance_percent": 0.3}, "LAK": {"specific_resistance_fOhm_m2": 0.0593, "conductance_per_fOhm_m2": 1.092, "perfect_crystal's_ballistic_conductance_per_fOhm_m2": 1.17, "percent_of_channels_reflected": 6.48, "program's_estimate_of_the_k_sum's_error_in_the_conductance_percent": 0.2}}, "range_across_methods_as_percent_of_their_mean": 3.0, "resistivity_that_one_such_boundary_across_a_line_every_10_nm_would_add_uOhm_cm": {"r²SCAN": 0.577, "PBEsol": 0.576, "LAK": 0.593}, "the_boundary": {"about": "In r²SCAN, for the clean boundary in the periodic bicrystal. A bond joins atoms within 3.05 Å. An atom is disturbed if its neighbours lie, as a root mean square, over a tenth of the shortest bond from their places in either grain. The grains are distorted even in their middles, so the bicrystal's two boundaries interact. ", "lattice_constants_A": [3.576, 3.576, 3.576], "energy_J_m2": 0.585, "excess_volume_A3_per_A2": 0.14, "repeat's_area_A2": 81.9, "the_boundary's_plane_is": "a mirror", "disturbed_atoms_per_nm2": 24.4, "net_bonds_missing_per_nm2": 4.9, "shortest_distances_A": {"bicrystal": {"Cu–Cu": 2.29}, "bulk": {"Cu–Cu": 2.53}}}, "its_electrons": {"method": "r²SCAN", "percent_reflected_at_0.15_eV_below_the_Fermi_level_at_it_and_0.15_eV_above": [6.2, 6.3, 6.8], "least_and_most_Bader_charge_e": {"between_the_crystals": {"Cu": [-0.07, 0.07]}, "in_the_lower_crystal": {"Cu": 0.0}}}, "structure": {"repeat_in_the_plane_A": [[7.1513, 0.0, 0.0], [-1.7878, 11.4477, 0.0]], "lower_crystal": {"fills_the_heights_below_A": 0.419, "vectors_A": [[-3.5757, 0.0, 0.0], [1.7878, -11.4477, 0.0], [0.0, 2.5129, 0.2792]], "atoms_A": [["Cu", 0.894, 4.467, 6.143]]}, "atoms_between_A": [["Cu", 0.894, 0.008, 0.551], ["Cu", 4.47, 0.008, 0.548], ["Cu", 0.895, 2.515, 0.848], ["Cu", 4.47, 2.514, 0.849], ["Cu", 0.895, 5.018, 1.123], ["Cu", 4.47, 5.017, 1.123], ["Cu", 0.895, 7.534, 1.383], ["Cu", 4.47, 7.533, 1.383], ["Cu", 0.894, 10.062, 1.651], ["Cu", 4.471, 10.061, 1.652], ["Cu", 2.682, 1.126, 1.963], ["Cu", 6.26, 1.126, 1.963], ["Cu", 2.684, 3.624, 2.258], ["Cu", 6.259, 3.624, 2.258], ["Cu", 2.683, 6.133, 2.507], ["Cu", -0.892, 6.132, 2.507], ["Cu", 2.683, 8.659, 2.752], ["Cu", -0.893, 8.657, 2.75], ["Cu", 2.684, 11.183, 3.044], ["Cu", -0.892, 11.183, 3.055], ["Cu", 4.472, 2.232, 3.387], ["Cu", 0.896, 2.235, 3.385], ["Cu", 4.472, 4.733, 3.65], ["Cu", 0.897, 4.732, 3.651], ["Cu", 4.471, 7.252, 3.874], ["Cu", 0.897, 7.252, 3.874], ["Cu", 4.475, 9.786, 4.128], ["Cu", 0.893, 9.786, 4.128], ["Cu", 6.263, 0.849, 4.491], ["Cu", 2.681, 0.849, 4.491], ["Cu", 6.258, 3.339, 4.802], ["Cu", 2.687, 3.338, 4.802], ["Cu", -0.891, 5.847, 5.017], ["Cu", 2.684, 5.847, 5.018], ["Cu", -0.891, 8.378, 5.218], ["Cu", 2.684, 8.383, 5.224], ["Cu", -0.891, 10.911, 5.558], ["Cu", 2.684, 10.911, 5.522], ["Cu", 0.897, 1.957, 5.935], ["Cu", 4.473, 1.945, 5.943], ["Cu", 0.898, 4.444, 6.188], ["Cu", 4.472, 4.444, 6.184], ["Cu", 4.47, 6.968, 6.358], ["Cu", 0.9, 6.968, 6.358], ["Cu", 0.887, 9.512, 6.587], ["Cu", 4.483, 9.512, 6.587], ["Cu", 6.273, 0.576, 7.033], ["Cu", 2.674, 0.577, 7.033], ["Cu", 2.693, 3.051, 7.368], ["Cu", 6.254, 3.05, 7.368], ["Cu", 6.261, 5.556, 7.527], ["Cu", 2.686, 5.561, 7.531], ["Cu", -0.89, 8.092, 7.674], ["Cu", 2.685, 8.104, 7.683], ["Cu", 2.685, 10.641, 7.953], ["Cu", -0.89, 10.65, 8.072], ["Cu", 0.898, 1.685, 8.514], ["Cu", 4.475, 1.641, 8.545], ["Cu", 4.474, 4.155, 8.731], ["Cu", 0.899, 4.16, 8.736], ["Cu", 4.48, 6.683, 8.836], ["Cu", 0.893, 6.682, 8.838], ["Cu", 0.872, 9.239, 9.013], ["Cu", 4.501, 9.239, 9.013], ["Cu", 6.296, 0.306, 9.623], ["Cu", 2.653, 0.307, 9.623], ["Cu", 6.24, 2.765, 9.959], ["Cu", 2.708, 2.765, 9.96], ["Cu", 6.257, 5.288, 10.047], ["Cu", 2.693, 5.286, 10.051], ["Cu", 2.688, 7.813, 10.114], ["Cu", -0.889, 7.848, 10.131], ["Cu", 2.687, 10.344, 10.285], ["Cu", -0.888, 10.401, 10.629], ["Cu", 0.898, 1.435, 11.13], ["Cu", 4.475, 1.252, 11.253], ["Cu", 0.898, 3.93, 11.289], ["Cu", 4.476, 3.883, 11.298], ["Cu", 4.482, 6.466, 11.325], ["Cu", 0.892, 6.474, 11.325], ["Cu", 0.92, 9.034, 11.398], ["Cu", 4.455, 9.032, 11.398], ["Cu", 4.858, 11.409, 12.566], ["Cu", 6.256, 5.151, 12.566], ["Cu", 6.264, 2.556, 12.566], ["Cu", 2.689, 7.712, 12.566], ["Cu", 0.521, 11.412, 12.566], ["Cu", 2.693, 5.15, 12.566], ["Cu", 2.688, 10.381, 12.566], ["Cu", 2.684, 2.558, 12.566], ["Cu", -0.889, 7.758, 12.566], ["Cu", 4.455, 9.032, 13.734], ["Cu", 0.92, 9.034, 13.733], ["Cu", 4.482, 6.466, 13.807], ["Cu", 0.892, 6.474, 13.806], ["Cu", 4.476, 3.883, 13.833], ["Cu", 0.898, 3.93, 13.843], ["Cu", 4.475, 1.252, 13.878], ["Cu", 0.898, 1.435, 14.001], ["Cu", -0.888, 10.401, 14.503], ["Cu", 2.687, 10.344, 14.847], ["Cu", -0.889, 7.848, 15.0], ["Cu", 2.688, 7.813, 15.017], ["Cu", 2.693, 5.286, 15.08], ["Cu", 6.257, 5.288, 15.084], ["Cu", 2.708, 2.765, 15.172], ["Cu", 6.24, 2.765, 15.173], ["Cu", 2.653, 0.307, 15.509], ["Cu", 6.296, 0.306, 15.509], ["Cu", 4.501, 9.239, 16.119], ["Cu", 0.872, 9.239, 16.119], ["Cu", 0.893, 6.682, 16.293], ["Cu", 4.48, 6.683, 16.295], ["Cu", 0.899, 4.16, 16.396], ["Cu", 4.474, 4.155, 16.401], ["Cu", 4.475, 1.641, 16.587], ["Cu", 0.898, 1.685, 16.617], ["Cu", -0.89, 10.65, 17.059], ["Cu", 2.685, 10.641, 17.179], ["Cu", 2.685, 8.104, 17.449], ["Cu", -0.89, 8.092, 17.458], ["Cu", 2.686, 5.561, 17.6], ["Cu", 6.261, 5.556, 17.605], ["Cu", 6.254, 3.05, 17.764], ["Cu", 2.693, 3.051, 17.763], ["Cu", 2.674, 0.577, 18.098], ["Cu", 6.273, 0.576, 18.099], ["Cu", 4.483, 9.512, 18.544], ["Cu", 0.887, 9.512, 18.544], ["Cu", 0.9, 6.968, 18.773], ["Cu", 4.47, 6.968, 18.774], ["Cu", 4.472, 4.444, 18.948], ["Cu", 0.898, 4.444, 18.943], ["Cu", 4.473, 1.945, 19.188], ["Cu", 0.897, 1.957, 19.196], ["Cu", 2.684, 10.911, 19.609], ["Cu", -0.891, 10.911, 19.573], ["Cu", 2.684, 8.383, 19.907], ["Cu", -0.891, 8.378, 19.913], ["Cu", 2.684, 5.847, 20.114], ["Cu", -0.891, 5.847, 20.114], ["Cu", 2.687, 3.338, 20.329], ["Cu", 6.258, 3.339, 20.329], ["Cu", 2.681, 0.849, 20.641], ["Cu", 6.263, 0.849, 20.64], ["Cu", 0.893, 9.786, 21.003], ["Cu", 4.475, 9.786, 21.003], ["Cu", 0.897, 7.252, 21.257], ["Cu", 4.471, 7.252, 21.257], ["Cu", 0.897, 4.732, 21.48], ["Cu", 4.472, 4.733, 21.481], ["Cu", 0.896, 2.235, 21.747], ["Cu", 4.472, 2.232, 21.745], ["Cu", -0.892, 11.183, 22.077], ["Cu", 2.684, 11.183, 22.088], ["Cu", -0.893, 8.657, 22.381], ["Cu", 2.683, 8.659, 22.379], ["Cu", -0.892, 6.132, 22.625], ["Cu", 2.683, 6.133, 22.625], ["Cu", 6.259, 3.624, 22.874], ["Cu", 2.684, 3.624, 22.874], ["Cu", 6.26, 1.126, 23.169], ["Cu", 2.682, 1.126, 23.168], ["Cu", 4.471, 10.061, 23.48], ["Cu", 0.894, 10.062, 23.48], ["Cu", 4.47, 7.533, 23.748], ["Cu", 0.895, 7.534, 23.748], ["Cu", 4.47, 5.017, 24.009], ["Cu", 0.895, 5.018, 24.009], ["Cu", 4.47, 2.514, 24.283], ["Cu", 0.895, 2.515, 24.284], ["Cu", 4.47, 0.008, 24.584], ["Cu", 0.894, 0.008, 24.581]], "upper_crystal": {"fills_the_heights_above_A": 24.712, "vectors_A": [[3.5757, 0.0, 0.0], [-1.7878, 11.4477, 0.0], [0.0, -2.5129, 0.2792]], "atoms_A": [["Cu", 4.47, 6.98, 18.709]]}}, "notes_on_the_results": {"doubts": ["Few or none of the search's random starts led straight to this form, so a lower one may well exist.", "The bicrystal in which it was searched was distorted even in its grains' middles, so thicker grains may have another form."]}, "run_times": ["r²SCAN relaxation between two leads, in our DFT code (273 atoms): 29 s on one H200.", "transmission in our DFT code, with no result as it passed its time limit: 7,204 s on one H100.", "r²SCAN transmission in our DFT code, in which at least one calculation stopped for want of memory: 1,012 s on 32 vCPUs (AMD EPYC).", "r²SCAN transmission in our DFT code (389 atoms): 895 s on one H200.", "PBEsol transmission in our DFT code (389 atoms): 3,277 s on one H200.", "transmission in our DFT code, with no result as it passed its time limit: 7,204 s on one H200.", "LAK transmission in our DFT code, in which at least one calculation stopped for want of memory: 229 s on 32 vCPUs (AMD EPYC).", "LAK transmission in our DFT code (389 atoms): 968 s on one H200."]}